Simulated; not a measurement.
{"material": "amorphous Al₇₅Mg₂₅ oxynitride with 20% N", "family": "silicate glasses and oxynitrides", "design": {"base": "Al", "second": "Mg", "second_percent": 25, "third": null, "third_percent": 0, "fourth": null, "fourth_percent": 0, "nitrogen": 20}, "nominal_atomic_percent": {"Al": 33.33, "Mg": 11.11, "N": 11.11, "O": 44.44}, "method": "One cell of this glass, which learned potentials quenched from the melt and DFT then relaxed. One cell's values scatter about the glass's. Springs kept the hot anions from pairing. So fast a quench leaves more disorder than a real glass has, and the composition may really crystallise or unmix. VASP then calculated the cells in r²SCAN+rVV10 at one k-point, without spin. A cell counts as relaxed if no force is over 0.15 eV/Å. A learned potential proposes how the ions follow a strain or a field, and directions in which it slides are pinned. That can leave one cell's modulus a fifth too high. The moduli are Voigt's averages, an upper bound. Neighbours are counted within 1.32 times the cation's usual distance to its three nearest anions, and their means are over the cations. The mean bond length averages each kind of bond's median. The formation energy is from the elements' crystals and molecules, whose runs had their own cutoff and k-meshes, with no correction. The electrons' responses are plain r²SCAN's. The spectrum is of independent electrons on a finer mesh, with the empty bands raised by HSE06's shift. Tauc's line is fitted where α is 30,000 to 200,000 per cm, and no gap is given where it ends well below the cells' lowest transitions. The index is at 633 nm, from ε∞ in a finite field, with that spectrum's dispersion.", "check_against_measurements": {"summary": "Against measurements on dense films and bulk glasses of oxides and oxynitrides, this method's mean error, and its root-mean-square error in a change, were: density 1% low and 5% (45 cases); Young's modulus 18% low and 21% (29 cases); index 1% high and 3% (34 cases); dielectric constant κ 3% low and 37% (76 cases); Tauc gap 13% low and 23% (31 cases, and 1 with no value). Over amorphous materials of all sorts, they were 1% high and 2% for 50 bond lengths, and 1% high and 13% for 53 coordination numbers. No formation energy or thermal conductivity was compared.", "properties": {"density": {"bar": "met", "least_change_taken_as_resolved": "12%"}, "Young's modulus": {"bar": "missed, with an error in a change of 21% (23% among films), against a bar of 11% and 64% for predicting no change", "least_change_taken_as_resolved": "26%"}, "refractive index": {"bar": "missed, with an error in a change of 4.1% among films, against a bar of 3.5% and 19% for predicting no change", "least_change_taken_as_resolved": "7%"}, "dielectric constant κ": {"bar": "missed, with an error in a change of 37% (45% among films), against a bar of 15% and 90% for predicting no change", "least_change_taken_as_resolved": "45%"}, "Tauc gap": {"bar": "missed, with an error in a change of 23%, against a bar of 9% and 39% for predicting no change", "least_change_taken_as_resolved": "26%"}, "mean bond length": {"bar": "missed, with an error in a change of 2.7% among films, against a bar of 2% and 22% for predicting no change", "least_change_taken_as_resolved": "4%"}, "mean coordination number": {"bar": "missed, with an error in a change of 13% (15% among films), against a bar of 10% and 69% for predicting no change", "least_change_taken_as_resolved": "17%"}}}, "atoms_in_the_cell": {"Al": 33, "Mg": 11, "N": 11, "O": 44}, "density_g_per_cm3": 3.145, "youngs_modulus_gpa": 175.695, "mean_coordination": 4.568, "mean_bond_length_angstrom": 1.889, "formation_energy_ev_per_atom": -2.739, "bulk_modulus_gpa": 128.867, "shear_modulus_gpa": 69.021, "failures": [], "structure_from_the_learned_potential": {"cubic_cell_side_angstrom": 10.222, "positions_angstrom": {"Al": [[4.651, 1.907, 3.335], [3.72, 3.593, 8.262], [7.086, 5.639, 0.929], [9.229, 3.183, 1.674], [7.571, 2.487, 4.002], [2.151, 7.599, 5.815], [2.862, 6.287, 9.714], [0.882, 5.642, 0.976], [8.375, 0.573, 6.617], [7.839, 5.103, 5.672], [4.026, 4.612, 1.911], [6.345, 0.139, 1.431], [8.66, 9.427, 3.75], [8.569, 7.578, 6.081], [0.353, 5.327, 7.876], [5.957, 8.066, 2.615], [3.117, 6.755, 3.038], [0.981, 3.141, 9.761], [2.7, 9.922, 3.424], [5.926, 1.085, 8.703], [0.861, 5.308, 4.848], [0.959, 10.03, 6.279], [8.667, 5.946, 3.037], [0.231, 1.414, 4.173], [3.358, 4.055, 5.205], [0.488, 7.806, 3.156], [2.819, 1.663, 6.355], [3.677, 9.013, 7.955], [6.336, 8.373, 9.664], [4.642, 6.206, 7.304], [3.487, 8.87, 0.775], [7.524, 5.896, 8.391], [1.258, 0.241, 8.917]], "Mg": [[0.89, 0.096, 1.27], [0.17, 7.754, 8.516], [6.011, 8.265, 6.472], [8.287, 3.241, 8.686], [1.735, 3.042, 2.639], [5.619, 5.815, 4.399], [6.586, 3.059, 0.928], [6.062, 3.113, 6.311], [3.64, 1.718, 0.489], [9.007, 8.233, 0.839], [8.897, 0.669, 9.557]], "N": [[7.007, 6.718, 5.532], [1.091, 6.09, 9.39], [9.955, 6.683, 1.937], [3.857, 7.726, 6.651], [5.304, 8.736, 1.01], [9.218, 2.307, 3.273], [0.636, 3.835, 1.185], [1.684, 6.812, 4.164], [9.078, 6.454, 7.522], [2.55, 0.22, 7.553], [2.851, 5.919, 1.343]], "O": [[7.582, 7.105, 10.131], [9.494, 0.145, 5.031], [3.927, 5.309, 8.666], [6.332, 1.963, 2.73], [7.327, 1.627, 5.551], [7.068, 6.687, 2.51], [4.705, 4.867, 6.138], [3.291, 8.001, 9.438], [9.232, 7.846, 4.366], [2.646, 0.104, 0.218], [9.862, 9.338, 2.44], [3.974, 5.006, 3.655], [8.334, 2.326, 0.39], [4.245, 0.288, 2.917], [10.206, 3.673, 8.391], [0.8, 8.318, 6.772], [8.125, 4.551, 1.989], [1.548, 1.036, 2.942], [2.758, 3.02, 9.591], [7.064, 9.48, 2.966], [1.287, 1.474, 5.561], [9.319, 5.192, 4.584], [5.052, 2.434, 7.954], [0.17, 9.199, 9.823], [2.388, 8.58, 2.235], [5.591, 1.389, 0.238], [2.117, 9.33, 4.932], [4.644, 7.489, 3.575], [3.677, 2.86, 2.123], [0.53, 1.445, 9.987], [6.848, 4.028, 4.579], [7.784, 9.121, 6.576], [5.566, 4.725, 1.207], [7.367, 4.664, 9.665], [2.768, 3.333, 6.837], [9.989, 0.427, 7.593], [7.593, 1.338, 8.16], [5.405, 9.592, 8.398], [6.045, 6.995, 8.21], [7.438, 4.316, 7.196], [1.412, 5.669, 6.481], [7.548, 9.692, 0.17], [4.104, 2.301, 4.989], [1.754, 3.892, 4.362]]}}, "structure_relaxed_by_dft": {"cubic_cell_side_angstrom": 10.21, "positions_angstrom": {"Al": [[4.656, 1.902, 3.339], [3.72, 3.598, 8.254], [7.078, 5.635, 0.931], [9.217, 3.169, 1.668], [7.56, 2.476, 3.994], [2.143, 7.581, 5.81], [2.855, 6.282, 9.698], [0.876, 5.639, 0.977], [8.365, 0.573, 6.615], [7.821, 5.091, 5.666], [4.014, 4.608, 1.912], [6.354, 0.147, 1.425], [8.656, 9.439, 3.751], [8.542, 7.565, 6.069], [0.354, 5.315, 7.855], [5.95, 8.068, 2.623], [3.099, 6.77, 3.022], [0.98, 3.14, 9.744], [2.692, 9.91, 3.424], [5.919, 1.082, 8.688], [0.855, 5.296, 4.84], [0.947, 10.019, 6.264], [8.647, 5.943, 3.036], [0.243, 1.422, 4.178], [3.346, 4.054, 5.205], [0.469, 7.798, 3.166], [2.822, 1.665, 6.361], [3.673, 9.003, 7.944], [6.334, 8.366, 9.652], [4.646, 6.206, 7.298], [3.491, 8.858, 0.771], [7.517, 5.895, 8.392], [1.253, 0.24, 8.897]], "Mg": [[0.896, 0.089, 1.267], [0.164, 7.734, 8.506], [5.996, 8.257, 6.442], [8.274, 3.234, 8.666], [1.737, 3.03, 2.627], [5.6, 5.799, 4.392], [6.591, 3.071, 0.92], [6.045, 3.108, 6.291], [3.642, 1.721, 0.48], [8.997, 8.226, 0.843], [8.895, 0.666, 9.543]], "N": [[6.984, 6.703, 5.52], [1.087, 6.072, 9.374], [9.936, 6.677, 1.937], [3.855, 7.721, 6.635], [5.309, 8.74, 1.01], [9.205, 2.279, 3.261], [0.632, 3.83, 1.182], [1.673, 6.799, 4.153], [9.062, 6.44, 7.502], [2.556, 0.231, 7.544], [2.843, 5.916, 1.339]], "O": [[7.58, 7.09, 10.111], [9.503, 0.144, 5.043], [3.93, 5.31, 8.66], [6.331, 1.947, 2.712], [7.325, 1.627, 5.549], [7.061, 6.69, 2.497], [4.698, 4.865, 6.135], [3.287, 7.995, 9.424], [9.208, 7.849, 4.365], [2.652, 0.105, 0.22], [9.855, 9.332, 2.439], [3.957, 4.987, 3.657], [8.324, 2.316, 0.383], [4.251, 0.275, 2.964], [10.189, 3.664, 8.374], [0.817, 8.315, 6.783], [8.112, 4.538, 1.987], [1.548, 1.034, 2.938], [2.757, 3.025, 9.583], [7.061, 9.48, 2.967], [1.295, 1.477, 5.563], [9.299, 5.189, 4.587], [5.046, 2.431, 7.943], [0.175, 9.182, 9.815], [2.398, 8.57, 2.229], [5.59, 1.388, 0.232], [2.087, 9.313, 4.918], [4.637, 7.466, 3.564], [3.68, 2.847, 2.123], [0.538, 1.444, 9.977], [6.83, 4.016, 4.566], [7.766, 9.113, 6.57], [5.555, 4.725, 1.208], [7.354, 4.649, 9.658], [2.76, 3.336, 6.836], [9.979, 0.429, 7.591], [7.582, 1.334, 8.15], [5.396, 9.586, 8.39], [6.041, 6.999, 8.204], [7.418, 4.301, 7.185], [1.419, 5.672, 6.468], [7.555, 9.678, 0.168], [4.117, 2.305, 4.999], [1.744, 3.876, 4.355]]}}, "run_times": ["melt and quench on the learned potential PET-MAD-S 1.6 (with VASP's single points, to correct its pressure), 6 runs (99 atoms): 5,560 to 6,271 s each on 4 vCPUs (AMD EPYC).", "r²SCAN+rVV10 relaxation in VASP, 6 runs (99 atoms): 183 to 507 s each on 16 vCPUs (AMD EPYC, Intel Xeon).", "r²SCAN response to a field in VASP, 4 runs (99 atoms): 378 to 723 s each on 16 vCPUs (AMD EPYC, Intel Xeon).", "r²SCAN+rVV10 force constants in VASP, 4 runs (99 atoms): 348 to 700 s each on 16 vCPUs (AMD EPYC, Intel Xeon).", "r²SCAN+rVV10 elastic constants in VASP, 6 runs (99 atoms): 611 to 1,126 s each on 16 vCPUs (AMD EPYC, Intel Xeon).", "HSE06 levels in VASP, 4 runs (99 atoms): 101 to 177 s each on 16 vCPUs (AMD EPYC, Intel Xeon).", "r²SCAN optical spectrum in VASP, 4 runs (99 atoms): 308 to 391 s each on 16 vCPUs (AMD EPYC, Intel Xeon)."]}